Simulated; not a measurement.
{"formula": "Au3HfTe4", "space_group": "P-43m", "property": "optical response and colour of a metal", "method": {"name": "r²SCAN+rVV10", "program": "dft", "known_error": "In our tests on 21 metals, its reflectance near 633 nm missed the measured one by 4 percentage points in the median, but by 19 to 28 in copper, TiN and AuAl₂, and in an earlier test by 38 in VN."}, "notes": ["The spectrum is that of independent particles, without local fields or spin–orbit coupling. The free electrons' damping isn't calculated, but taken as 0.1 eV. The transitions between bands are smeared by 0.1 eV, and their lifetimes, which would smooth peaks and dips, are left out.", "A reflectance is a flat surface's at normal incidence, and the colour is that of its mirror reflection in daylight. They and ε are means over polarisations. The film is free-standing and has that mean ε, and the sunlight is AM1.5G. The sphere is far smaller than the wavelength, and a value for a range is a mean over photon energy.", "r²SCAN+rVV10 puts the filled d bands of Au too high, so any transitions from them begin too low, in a true metal by some tenths of an eV.", "The lowest plasmon is taken as the first energy at which ε₁ rises through zero with an ε₂ under 2, or under 5 if that zero is sharp. The strongest peak of energy loss can lie far higher. Over 8 eV ε₁ often grazes zero, so the plasmon can be many eV wide, and another zero could have counted. Its energy hasn't been tested against measurement."], "values": {"unscreened_plasma_energy_of_free_electrons_eV": 2.8, "lowest_plasmon_eV": 13.65, "interband_onset_eV": null, "reflectance_percent": {"450 nm": 37, "550 nm": 37, "633 nm": 31, "650 nm": 29}, "permittivity_at_633_nm": {"ε1": 12, "ε2": 2.1}, "interband_ε2": {"0.5 eV": 14, "0.75 eV": 7.7, "1 eV": 3.4, "1.25 eV": 1.6, "1.5 eV": 0.77, "2 eV": 2.4, "3 eV": 9.7, "5 eV": 7.3}, "colour_CIELAB": {"L*": 66, "a*": -4, "b*": -1, "C*": 4}, "sunlight_absorbed_by_an_opaque_piece_percent": 67, "daylight_through_a_10_nm_film_percent": 44, "absorption_of_a_small_sphere_in_water_um2_per_um3": {"400 to 700 nm": 8.2, "700 to 1350 nm": 7.4}, "mean_interband_ε2_from_800_to_2500_nm": 5.2}, "structure": {"cell": {"a": 6.151}, "sites": [["Au", "3c", 0, 0.5, 0.5], ["Hf", "1b", 0.5, 0.5, 0.5], ["Te", "4e", 0.2335, 0.2335, 0.2335]], "relaxed_in": "r²SCAN+rVV10", "starting_structure": "a calculated one from the Alexandria database"}, "ground_state": {"method": "r²SCAN+rVV10", "program": "dft", "energy_above_hull_meV_per_atom": 63, "magnetic_order": "none"}, "notes_on_the_results": {"notes": ["The mean ε₁ first rises through zero at 1.08 eV, but with an ε₂ of 3.5 that is too damped to count as a plasmon. With such a loss a zero counts only if its width is under a fifth of its energy, and this one's width is 0.44 eV. The lowest zero that is sharp, or has little loss, is the plasmon at 13.65 eV.", "Up to 8 eV, the mean ε₂ of the transitions between bands has local peaks of 16 at 0.6 eV, 11 at 3.9 eV and 7.7 at 6.8 eV. It is already over 1 at 0.3 eV, the lowest energy that is looked at, so no onset is given. But it falls under 1 higher up. Counting only energies below 5 eV, it stays there longest from 1.40 eV, and that stretch ends at 1.77 eV. A clear window, in which it stays under 1 just above the plasmon, is looked for only where the plasmon lies under 5 eV.", "Between 0.5 and 5 eV, a small sphere of it in water absorbs with its most prominent peak at 0.97 eV, where its cross-section for each volume is 21 μm² per μm³ and ε is −2.1 + 4.5i. By 5 eV that cross-section has risen further, to 46. The sphere's plasmon needs ε₁ near −3.5 and a small ε₂."]}, "run_times": {"this_property": ["r²SCAN+rVV10 single point with independent-particle optics (8 atoms, 256 k-points, 143 bands, k·p interpolation between the k-points): 71 s on 4 vCPUs (AMD EPYC)."]}}